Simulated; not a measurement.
{"title": "CF₃• breaking the last Si–O back bond of (*O)SiF₃, from the O side, on α-cristobalite SiO₂(101) with 4.9 F per nm² (after 2 HF)", "sort": "a radical's attack on the last back bond", "process": "chemical etching, by neutral molecules or atoms in a vacuum, with no ions, light or solvent", "equation": "(*O)SiF₃ + CF₃(g) → *OCF₃ + SiF₃(g)", "notation": "A star marks an atom that is bound to the rest of the solid, a dot a dangling bond, and (g) one molecule or atom in the gas.", "surface": "α-cristobalite SiO₂(101) with 4.9 F per nm². The surface had already been through (*O)₃SiF + HF(g) → (*O)₂SiF₂ + *OH. Then came (*O)₂SiF₂ + HF(g) → (*O)SiF₃ + *OH. Each earlier step gave the lowest such product that a search found, whatever its barrier.", "molecules": ["CF₃, trifluoromethyl radical"], "series": [{"series": "A radical breaks one of a surface atom's bonds (the surface: α-cristobalite SiO₂(101) with 4.9 F per nm²; the site: 1; the bond: to *O (a back bond); the atom's end groups: F₃; the atom's bonds to the solid: 1; the atom that the radical attacks: its neighbour; the earlier steps: 2 × HF)", "what_changes": "the etchant", "here": "CF₃"}, {"series": "A radical breaks one of a surface atom's bonds (the etchant: CF₃; the surface: α-cristobalite SiO₂(101) with 4.9 F per nm²; the site: 1; the bond: to *O (a back bond); the atom's end groups: F₃; the atom's bonds to the solid: 1; the earlier steps: 2 × HF)", "what_changes": "the atom that the radical attacks", "here": "its neighbour"}, {"series": "A radical breaks one of a surface atom's bonds (the etchant: CF₃; the atom's end groups: F₃; the atom's bonds to the solid: 1; the atom that the radical attacks: its neighbour; the earlier steps: 2 × HF; the kind of bond: one to the solid)", "what_changes": "the surface and its site", "here": "α-cristobalite SiO₂(101) with 4.9 F per nm²; site 1; (*O)SiF₃; bond to *O (a back bond)"}, {"series": "A radical breaks one of a surface atom's bonds (the etchant: CF₃; the surface: α-cristobalite SiO₂(101) with 4.9 F per nm²; the site: 1; the atom's end groups at first: F; the atom that the radical attacks: its neighbour; the kind of bond: one to the solid; the earlier steps' gas: HF)", "what_changes": "the number of earlier steps on that atom", "here": "2, (*O)SiF₃, bond to *O (a back bond)"}], "method": {"slab": "The slab was cut from the bulk crystal, with two sheets of tetrahedra. Its lowest layers are held at the bulk's places, and their cut bonds are capped with H. Its top was annealed with the learned potential PET-MAD-S 1.6, and r²SCAN+rVV10 then chose among several forms. For this record DFT relaxed all but the 40 held atoms of the slab's 108 (Si₃₂H₁₀O₅₆F₁₀), in a periodic cell of 12.86 by 12.86 Å at 99° (1.63 nm²) that is 25 Å high. The cell's sides and the held atoms' places were set beforehand, with our DFT code, another plane-wave PAW code.", "dft": "Plane-wave PAW DFT in VASP 6.6.1, with a cutoff of 500 eV, the Γ point alone, Gaussian smearing of 0.01 eV and a dipole correction. Each gas is one molecule in a box, at the same cutoff. The PAW datasets are VASP's C_GW_new, F_GW_new, H_GW, O_GW_new and Si, whose projectors are applied in real space on slabs. Structures were converged on r²SCAN+rVV10's own forces, to 0.03 eV/Å unless a doubt says otherwise, by our optimiser, in which a learned potential only chooses the next point. Each energy is then a single point from a fresh start, with its total moment held at a whole number. Where a closed shell on a slab had orbitals that polarise easily, or a narrow gap, a start with opposed moments was tried too, and a triplet if that won, if the gap was narrow or, in r²SCAN+rVV10, if one atom had filled and empty levels close together. A molecule with a small gap was tried at other total moments. Other methods began from r²SCAN+rVV10's moments, and on a slab kept an open shell's total. The lowest state is given, and that search can miss a lower one. The values in HSE06-D3(BJ), rev-vdW-DF2 and RPBE are such single points on r²SCAN+rVV10's structures, and not those methods' own minima or saddles. RPBE has no dispersion term, so can put a state that dispersion binds, as it does a large adsorbed molecule, far too high. Short launches in RPBE start each run, seed its spins, and print the charges of r²SCAN+rVV10's orbitals, which they then hold still. Their energies and forces, of which VASP can warn, aren't used. HSE06's exact exchange is on VASP's coarser grid (PRECFOCK = Fast), which by an estimate puts about 1% of such cases off by 0.02 to 0.05 eV, or over 10% of a small value.", "search": "Paths were searched with the potential PET-MAD (PET-MAD-S 1.6, learned from r²SCAN without spin), with D3(BJ) added. From 1 choice of reacting atoms it relaxed 123 poses with the bonds half made, tried to climb from 17 of them to saddles, and drove the bonds from 10 other starts, and found 14 paths, repeats included. 2 of the lowest paths were then tried in DFT. A path, or another reaction altogether, may exist. Beside those counts, a second search from 21 new starts, with another learned potential, offered DFT two further paths. Paths that begin after some other reaction were refused. The lowest product was also sought by a second search, from new starts. In a further try DFT led the etchant to the bond along 5 open lines, which PET-MAD had helped to choose. On a line, one of the etchant's atoms was held near points 0.2 Å apart while the rest relaxed roughly, and was then let go. Saddles were sought freely from the humps of any line that ended as asked. Of 5 starts, none gave the step's new bonds with no other change, and none took the etchant to another atom or bond.", "zero_point_terms": "They are harmonic, from the vibrations of 10 atoms at and around the reacting bonds, with all the others held. DFT's are from central differences of 0.03 Å, which soften the turning of an X–H, so that a free H₂'s or HF's reads up to about 200i cm⁻¹. "}, "known_errors": ["For five abstractions of H from silanes and germane by H or Br atoms in the gas, whose measured activation energies are 0.03 to 0.22 eV, r²SCAN+rVV10 and HSE06-D3(BJ) gave no barrier, and CCSD(T) on r²SCAN+rVV10's paths was 67% too low, so all missed our mark. The highest step of one atom's removal didn't predict the measured activation energies of eight whole etches of Si and SiO₂, and missed our mark. Three of those, all by halogens or their atoms, had a stage for which no path to a stable product was found, and the other five were off by 0.8 eV on average (about 80%). These checks, and any counts of repeated searches, are from calculations in our DFT code, another code. The quickest 26 of 28 steps that were searched afresh in both codes had the same sort of outcome, though in one a search found only a part of the path. Their r²SCAN+rVV10 barriers and other energies differed by a mean 0.018 eV (under 2%), and by at most 0.05 eV but for two reaction energies (0.13 and 0.28 eV), whose searches probably found different products. The other 2 weren't compared.", "In a random 44 steps with a whole barrier, a harder search from another seed moved that by a mean 0.04 eV (3%), and lowered no highest saddle by over 0.05 eV, but in two it found only a barrier 0.3 or 0.5 eV (5 or 48%) higher. Of eight with a partial or stray path, it lowered one by 1.05 eV (75% of those barriers' mean). Of 11 with no barrier, it gave a saddle in one. ", "Energies are electronic ones, extrapolated to no smearing, with no zero-point, thermal or entropy terms and no spin–orbit coupling. They hold for this slab and coverage, and the slab's size wasn't varied for this case.", "A surface that earlier steps prepared may not be in its lowest form. ", "So the lack of a path doesn't show that this step is hard."], "doubts": ["Semilocal DFT spreads an unpaired electron too widely, which usually lowers a radical's barriers, and can remove them."], "reacting_bonds": {"mechanism_searched": "The radical binds to O, and the bond parts. An attack on the bond's other atom is another step.", "where_the_product's_search_began": "directly", "bonds_to_form": ["O85–C109"], "bonds_to_break": ["Si81–O85"]}, "outcome": "No path for this step was found, so the barrier is unknown. The search ended thus: “The search hadn't ended after 347 DFT calculations.” The product is the lowest that a separate search with the potential found, relaxed by DFT.", "values": [{"quantity": "barrier", "definition": "No path was found.", "eV": null}, {"quantity": "adsorption energy", "definition": "The energy of the adsorbed complex less that of the reactants apart. It's negative where the gas binds, before it reacts. Only places near the reacting sites were searched.", "eV": {"r²SCAN+rVV10": -0.2, "HSE06-D3(BJ)": -0.12, "rev-vdW-DF2": -0.14, "RPBE": 0.15}, "agreement": "The slab's 3 methods with dispersion agree on the sign, and span 0.08 eV, or 40% of r²SCAN+rVV10's value. RPBE, without dispersion, has the opposite sign to r²SCAN+rVV10.", "zero_point_term_to_add_eV": {"r²SCAN+rVV10": 0.01}}, {"quantity": "reaction energy", "definition": "The energy of the products apart less that of the reactants apart. It's negative where the step releases energy.", "eV": {"r²SCAN+rVV10": 1.39, "HSE06-D3(BJ)": 1.38, "rev-vdW-DF2": 1.17, "RPBE": 1.18}, "agreement": "The slab's 3 methods with dispersion agree on the sign, and span 0.22 eV, or 16% of r²SCAN+rVV10's value. RPBE, without dispersion, has the same sign as r²SCAN+rVV10.", "zero_point_term_to_add_eV": {"r²SCAN+rVV10": 0.01}}], "states": {"about": "All of these are r²SCAN+rVV10's, unless a key names another method. An atom's number is its place in the cell, and a bonded neighbour is any atom within about 1.3 times the sum of the covalent radii, which at a saddle can be a mere contact. Energies count from the surface before the step, with any arriving gas far away. An atom's moment is that within its Voronoi cell. A slab's gap and edges are those of the whole thin slab at its k-points, surface states and underside included, so they aren't the material's own. Where a molecule has no bound empty level, its LUMO is a state of its box. The dipole is the whole cell's, and is positive where its positive end is on top. Bader's charges are from VASP's smooth valence density, in basins that critic2 found, and in tests lay up to 0.23 e from those of our DFT code (about 6% of Si's, and 10% of H's). ", "in_order": [{"state": "the surface before the step", "is": "a minimum", "lengths_Å": {"Si81–O85": 1.6}, "bonded_neighbours_Å": {"Si81": "F107 1.56, F101 1.57, F105 1.57, O85 1.60", "O85": "Si81 1.60, Si61 1.62"}, "bader_charges_e": {"Si81": 3.28, "O85": -1.62}, "gap_eV": {"r²SCAN+rVV10": 6.9, "HSE06-D3(BJ)": 8.1}, "band_edges_from_the_vacuum_eV": {"r²SCAN+rVV10": {"highest_filled": -9.17, "lowest_empty": -2.26}, "HSE06-D3(BJ)": {"highest_filled": -10.12, "lowest_empty": -2.02}}, "dipole_e_Å": -0.98, "angles_deg": {"Si81–O85–Si61": 142}}, {"state": "the arriving gas", "is": "a molecule of CF₃", "bonded_neighbours_Å": {"C109": "F110 1.32, F111 1.32, F112 1.32"}, "bader_charges_e": {"C109": 1.97}, "moments_muB": {"molecule": 1.0, "C109": 0.73}, "homo_lumo_gap_eV": {"r²SCAN+rVV10": 3.85, "HSE06-D3(BJ)": 4.78}}, {"state": "the adsorbed complex", "is": "a minimum off the path, the lowest that was found with the gas whole, which may lie at another site", "energy_eV": -0.2, "lengths_Å": {"F112–H108": 1.99, "F112–Si81": 3.33}, "bonded_neighbours_Å": {"Si81": "F107 1.57, F101 1.57, F105 1.57, O85 1.60", "H108": "O78 0.96", "F112": "C109 1.34"}, "bader_charges_e": {"Si81": 3.28, "H108": 0.7, "F112": -0.67, "sum over the atoms from the gas": 0.01}, "moments_muB": {"cell": 1.0, "C109": 0.73}, "gap_eV": {"r²SCAN+rVV10": 3.84, "HSE06-D3(BJ)": 4.82}, "dipole_e_Å": -0.75}, {"state": "the surface after the step", "is": "a minimum", "lengths_Å": {"O85–C109": 1.34}, "bonded_neighbours_Å": {"O85": "C109 1.34, Si61 1.65", "C109": "F111 1.34, F112 1.34, F110 1.34, O85 1.34"}, "bader_charges_e": {"O85": -1.4, "C109": 2.55}, "gap_eV": {"r²SCAN+rVV10": 6.84, "HSE06-D3(BJ)": 8.03}, "band_edges_from_the_vacuum_eV": {"r²SCAN+rVV10": {"highest_filled": -8.98, "lowest_empty": -2.13}, "HSE06-D3(BJ)": {"highest_filled": -9.91, "lowest_empty": -1.88}}, "dipole_e_Å": -0.91}, {"state": "the leaving gas", "is": "a molecule of SiF₃", "bonded_neighbours_Å": {"Si81": "F105 1.58, F107 1.58, F101 1.58"}, "bader_charges_e": {"Si81": 2.51}, "moments_muB": {"molecule": 1.0, "Si81": 0.77}, "homo_lumo_gap_eV": {"r²SCAN+rVV10": 3.09, "HSE06-D3(BJ)": 3.75}}]}, "structures": {"about": "Positions in Å of the reacting groups and the atoms that hold them, with the vacuum along +z. The minima and saddles are r²SCAN+rVV10's. The slab is periodic in its plane, so two bonded atoms may be printed a cell apart.", "the surface before the step": "Si61 7.55 13.98 11.77; Si81 6.74 12.54 14.34; O85 6.66 13.19 12.87; F101 8.16 11.93 14.60; F105 5.67 11.39 14.43; F107 6.44 13.60 15.44", "the surface after the step": "Si61 9.56 1.32 11.78; O85 8.56 0.47 12.78; C109 8.39 0.63 14.10; F110 7.79 1.80 14.39; F111 7.61 -0.36 14.56; F112 9.55 0.60 14.76"}, "run_times": ["search for the lowest product with the learned potential PET-MAD and D3(BJ), 3 runs (106 to 112 atoms): 262 to 512 s each on 16 vCPUs (AMD EPYC, Intel Xeon).", "r²SCAN+rVV10 relaxation in VASP, with the learned potential PET-MAD choosing the steps, 4 runs (104 to 106 atoms): 489 to 650 s each on 16 vCPUs (AMD EPYC).", "r²SCAN+rVV10 single point in VASP, after a rough start in RPBE, 16 runs (104 to 112 atoms): 213 to 943 s each on 32 vCPUs (AMD EPYC, Intel Xeon).", "r²SCAN+rVV10 relaxation of a molecule in VASP, with the learned potential PET-MAD choosing the steps, 4 runs (2 to 4 atoms): 112 to 1,309 s each on 8 vCPUs (AMD EPYC, Intel Xeon).", "r²SCAN+rVV10 single point of a molecule in VASP, after a rough start in RPBE, 4 runs (2 to 4 atoms): 94 to 461 s each on 8 vCPUs (AMD EPYC, Intel Xeon).", "r²SCAN+rVV10 relaxation in VASP, with the learned potential PET-MAD choosing the steps, 12 runs (106 to 112 atoms): 374 to 8,409 s each on 32 vCPUs (AMD EPYC, Intel Xeon).", "relaxations with the learned potential PET-MAD and D3(BJ) (108 atoms): 595 s on 8 vCPUs (AMD EPYC).", "search for the step's paths with the learned potential PET-MAD and D3(BJ) (112 atoms): 3,349 s on 16 vCPUs (AMD EPYC).", "starts for a second search with the learned potential PET-MAD and D3(BJ) (112 atoms): 434 s on 8 vCPUs (AMD EPYC).", "searches for saddles and their ends with a learned potential, and not DFT (112 atoms): 328 s on one shared H100.", "single points on a second search's paths with the learned potential PET-MAD and D3(BJ) (112 atoms): 268 s on 4 vCPUs (AMD EPYC).", "r²SCAN+rVV10 search for saddles and their ends in VASP, with the learned potential PET-MAD choosing the steps (112 atoms): 86,490 s on 32 vCPUs (Intel Xeon).", "first guesses at the step's saddles with the learned potential PET-MAD and D3(BJ) (112 atoms): 198 s on 16 vCPUs (Intel Xeon).", "relaxations with a learned potential, and not DFT (108 atoms): 12 s on one shared H100.", "checks of the proposed structures with the learned potential PET-MAD and D3(BJ) (112 atoms): 33 s on 8 vCPUs (AMD EPYC).", "rev-vdW-DF2 single point of a molecule in VASP, after a rough start in RPBE, 2 runs (4 atoms): 273 to 278 s each on 8 vCPUs (AMD EPYC).", "RPBE single point of a molecule in VASP, after a rough start in RPBE, 2 runs (4 atoms): 96 to 124 s each on 8 vCPUs (AMD EPYC).", "HSE06-D3(BJ) single point of a molecule in VASP, after a rough start in RPBE, 2 runs (4 atoms): 142 to 286 s each on 8 vCPUs (AMD EPYC).", "rev-vdW-DF2 single point in VASP, after a rough start in RPBE, 3 runs (108 to 112 atoms): 136 to 322 s each on 16 vCPUs (AMD EPYC, Intel Xeon).", "RPBE single point in VASP, after a rough start in RPBE, 3 runs (108 to 112 atoms): 116 to 305 s each on 16 vCPUs (AMD EPYC).", "HSE06-D3(BJ) single point in VASP, after a rough start in RPBE, 3 runs (108 to 112 atoms): 332 to 569 s each on 32 vCPUs (AMD EPYC, Intel Xeon).", "r²SCAN+rVV10 force constants by finite differences in VASP, 3 runs (108 to 112 atoms): 2,444 to 8,041 s each on 32 vCPUs (AMD EPYC, Intel Xeon).", "r²SCAN+rVV10 force constants by finite differences in VASP, 2 runs (4 atoms): 1,974 to 4,226 s each on 8 vCPUs (AMD EPYC).", "search for open lines to the bond with the learned potential PET-MAD and D3(BJ) (112 atoms): 1,172 s on 16 vCPUs (AMD EPYC).", "r²SCAN+rVV10 search for a direct attack in VASP, with the learned potential PET-MAD choosing the steps, 5 runs (112 atoms): 8,920 to 19,323 s each on 32 vCPUs (AMD EPYC, Intel Xeon)."]}